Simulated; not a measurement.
{"formula": "Al2Se3", "space_group": "Cc", "property": "point defect", "of": {"defect": "Al on Se's site", "site": ["Se", "4a", 0.1457, 0.2542, 0.8877]}, "method": {"name": "r²SCAN+rVV10 supercell at one k-point, searched from several starting structures in PBEsol, corrected for its size, and set against HSE06's band edges", "program": "VASP 6.6.1, with our DFT code for the band edges and the permittivity, and pydefect 0.10.1 for the correction"}, "notes": ["Charges from +3 to −3 were calculated, in a supercell of 50 atoms whose images lie 10.8 Å apart. There, at one mean-value k-point, away from Γ, VASP relaxed 25 defect structures with PBEsol, and then, with r²SCAN+rVV10, the best at each charge that the defect held. A relaxation stops, often at its first step in the second functional, once it is predicted to gain under 4 meV more in the first or 8 meV in the second, and that gain is counted. One that runs out of steps may have up to 50 meV left. The size correction (after Kumagai and Oba) uses a static permittivity of 7.6 to 8.9 by axis. Of three sites it is on the one that is lowest at a charge of −3, by 0.11 and 0.98 eV in PBEsol. Its other charges were started only there, and on another site its levels may differ.", "The remaining notes are on the crystal's structure and ground state.", "A crystal with this formula and space group has been made, but this one began from another, predicted structure, and needn't have the same arrangement of atoms.", "The gap in r²SCAN+rVV10 is typically 20 to 30% too narrow, by our tests."], "caution": "Some of these results are doubtful; see the notes after them.", "structure": {"cell": {"a": 6.68, "b": 11.725, "c": 6.656, "beta": 108.64}, "sites": [["Al", "4a", 0, 0.0847, 0], ["Al", "4a", 0.0314, 0.2525, 0.5026], ["Se", "4a", 0.1352, 0.4152, 0.3644], ["Se", "4a", 0.1457, 0.2542, 0.8877], ["Se", "4a", 0.1586, 0.0792, 0.3837]], "relaxed_in": "r²SCAN+rVV10", "starting_structure": "a calculated one from the Alexandria database"}, "values": {"host_band_gap_eV": 2.97, "stable_charges": [3, 2, 1, 0, -1], "further_charges_may_be_stable": true, "transition_levels": [{"charges": "+3/+2", "above_valence_band_eV": 0.44, "below_conduction_band_eV": 2.53}, {"charges": "+2/+1", "above_valence_band_eV": 0.72, "below_conduction_band_eV": 2.25}, {"charges": "+1/0", "above_valence_band_eV": 1.33, "below_conduction_band_eV": 1.64}, {"charges": "0/-1", "above_valence_band_eV": 1.64, "below_conduction_band_eV": 1.33}], "formation_energy_with_fermi_level_at_valence_band_top_eV": {"+3": -0.23, "+2": 0.21, "+1": 0.93, "0": 2.26, "-1": 3.9, "-2": 7.17, "-3": 10.65}, "formation_energy_with_fermi_level_in_mid_gap_eV": 2.26, "growth_for_these_energies": {"favours_the_defect": "most", "chemical_potentials_from_elements_at_0_K_eV": {"Al": 0.0, "Se": -1.65}, "in_equilibrium_with": ["elemental Al"]}, "opposite_growth": {"chemical_potentials_from_elements_at_0_K_eV": {"Al": -2.48, "Se": 0.0}, "in_equilibrium_with": ["elemental Se"], "adds_to_formation_energy_eV": 4.13}, "unpaired_electrons": {"+3": 0, "+2": 1, "+1": 0, "0": 1, "-1": 0}, "capture_of_a_carrier": {"charge_before": -1, "captures": "hole", "zero_phonon_line_eV": 1.64, "relaxation_energy_eV": 0.41, "mean_phonon_energy_meV": 36, "huang_rhys_factor": 11.3, "classical_barrier_to_nonradiative_capture_eV": 0.93, "emission_peak_if_radiative_eV": 1.23, "emission_width_at_300_K_eV": 0.37}}, "ground_state": {"method": "r²SCAN+rVV10", "program": "our DFT code", "energy_above_hull_meV_per_atom": 5, "magnetic_order": "none"}, "notes_on_the_results": {"notes": ["Aligned by the mean electrostatic potential, HSE06's valence-band top lies 0.35 eV below r²SCAN+rVV10's, and its conduction-band bottom 0.14 eV above r²SCAN+rVV10's, whose gap is 2.48 eV with the supercell's settings. Unless it is said below, a deep level stays put while those edges move, so its depth changes by that edge's shift.", "At a charge of −1, it has 3 Al at 2.50 to 2.59 Å and 1 Se at 2.75 Å, where Se had 3 Al at 2.44 Å, and lies 0.5 Å off the site. At a charge of 0, with one unpaired electron and 64% of the atoms' spin on three Al and one Se, it has 3 Al at 2.54 to 2.79 Å and 1 Se at 2.63 Å, where Se had 3 Al at 2.44 Å, and lies 0.6 Å off the site. At a charge of +1, it has 3 Se at 2.56 to 2.84 Å and 2 Al at 2.58 to 3.11 Å, where Se had 3 Al at 2.44 Å (of which 1 Al is now 3.51 Å away), and lies 1.5 Å off the site, and one Se atom has moved 1.0 Å towards the defect's site. At a charge of +2, with one unpaired electron and 69% of the atoms' spin on three Al and two Se, it has 2 Se at 2.57 Å and 2 Al at 2.75 to 2.80 Å, where Se had 3 Al at 2.44 Å (of which 1 Al is now 4.89 Å away), and lies 1.3 Å off the site, and one Al atom has moved 1.6 Å away from the defect's site. At a charge of +3, it has 3 Se at 2.48 to 2.87 Å and 1 Al at 2.79 Å, where Se had 3 Al at 2.44 Å (of which 2 Al are now 3.99 to 4.88 Å away), and lies 1.7 Å off the site, and one Al atom has moved 1.5 Å away from the defect's site.", "At a charge of −1 the defect can capture a hole from the valence-band top, which frees 1.64 eV. The atoms then move, by 3.1 amu^½ Å in mass-weighted distance, and give 0.41 eV to phonons, so the emission peaks at 1.23 eV. Of that relaxation, 0.10 eV is the correction for the cell's size, mostly for the ions' polarisation beyond it. The motion and its forces are only those within the cell. By the forces that set off that motion, the phonons' mean energy is 36 meV, and so the Huang–Rhys factor is 11. That makes the band 0.28 eV wide at half its height in the cold, and 0.37 eV at 300 K. The two states' parabolas cross 0.93 eV up, which is the classical barrier to capture without light. Any error in HSE06's gap passes into these energies. Stiff modes rule the phonons' mean energy, so the Huang–Rhys factor is a lower bound. In our tests in GaN, this method's emission peaks were 0.15 to 0.9 eV too low.", "These further numbers aren't settled. At a charge of 0 the search for a trapped hole found one that is bound by 1.64 eV, but only 19% of it lies on its leading atom. The distortion that traps the hole costs 0.39 eV, so that its light would peak at 0.93 eV.", "A separate search, for the crystal's doping limits, found this defect lower, with a formation energy at the valence-band top of −0.68 eV at a charge of +3, −0.27 eV at +2 and 0.34 eV at +1, though perhaps on another site. So a stable charge or a level may be missing or wrong here.", "With the Fermi level less than 0.08 eV above the valence-band top its energy is below zero, so it would form until it had pushed the Fermi level back.", "The size correction reaches 1.8 eV, so the energy at a charge of +3 and −3 is less sure. No charge more positive than +3 was calculated, though it may reach one, so a level may be missing, and the formation energy too high. Only the nearest neighbours are listed, so longer bonds may be left out. HSE06 often makes so wide a gap too narrow, by a few tenths of an eV or, in the widest, by over 2 eV, so levels may lie further from one edge or both than is given, and one just inside the true gap may be missed. The edges' error also passes into the formation energies of charged states, and of those with a shallow or localised carrier.", "The remaining notes are on the crystal's structure and ground state.", "The crystal lies 5 meV per atom above another structure of this formula, one built by analogy with a form of GaCrSe₃, in space group Pnma."], "on_the_method": {"known_error": "This sort of defect wasn't checked systematically, but donors' levels deeper than 0.1 eV were 0.4 eV from measured ones on average, and anion vacancies' 0.6 eV; formation energies were 0.5 eV off for Schottky and Frenkel pairs, nearly all in halides, and a like calculation of neutral oxygen vacancies was 0.8 eV off."}}, "run_times": {"this_property": ["Our DFT code, r²SCAN single point, 2 runs (10 atoms): 12 s (36 k-points) and 28 s (180 k-points) on 4 vCPUs (AMD EPYC).", "Our DFT code, r²SCAN single point with band energies (10 atoms, 36 k-points, bands at 97 k-points): 10 s on 16 vCPUs (AMD EPYC).", "Our DFT code, r²SCAN single point with band energies, 2 runs (10 atoms): 12 s (36 k-points, bands at 11 k-points) and 21 s (80 k-points, bands at 4 k-points) on 4 vCPUs.", "Our DFT code, HSE06 single point (10 atoms, 36 k-points): 47 s on 16 vCPUs (Intel Xeon).", "Our DFT code, r²SCAN DFPT Γ-point phonons, permittivity and Born charges with their ground state (10 atoms, 4×4×4 k-mesh, further k-points of its own for the field's response): 72 s on 16 vCPUs (Intel Xeon).", "pydefect, finite-size charge corrections, 35 runs: 2 to 3 s each on 4 vCPUs (AMD EPYC), summing to 84 s.", "Its runs, timed or not, include those on the perfect crystal, and any on an element, but not those behind its hull of competing phases."]}}